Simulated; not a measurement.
{"reaction": "[TeO(OH)₅]⁻ + H₄SiO₄ ⇌ [TeO(H₃SiO₄)(OH)₄]⁻ + H₂O", "what": "Exchange of hydroxide, oxide or water for H₄SiO₄, to give Te(VI) with 1 × silicate, at a net charge of −1", "ligand": {"name": "silicate", "as_a_neutral_molecule": "H₄SiO₄", "SMILES_without_its_movable_protons,_and_with_its_donors_numbered": "[O-:1][Si]([O-:2])([O-:3])[O-:4]"}, "about": "An equilibrium in water at 25 °C and infinite dilution, of the sort that decides what wet etches, cleans and polishes dissolve and keep in solution. A complex here has one central atom, and is given in its lowest form found, with whatever number of bound waters that has. Ions and ligands are crossed to fill series, so many of these species would really precipitate, polymerise or react further, or form too slowly to be seen, and none of that is considered.", "series": ["Exchange of hydroxide, oxide or water for H₄SiO₄, to give M(VI) with 1 × silicate, at a net charge of −1", "Exchange of hydroxide, oxide or water for L, with a charge of 0, to give Te(VI) with 1 × L, at a net charge of −1", "Exchange of hydroxide, oxide or water for H₄SiO₄, to give Te(VI) with n × silicate, at a net charge of −1", "Exchange of hydroxide, oxide or water for H₄SiO₄, to give Te(VI) with 1 × silicate, at a net charge of q"], "method": {"solvent": "There are two models of the water, both inside a continuum. The fuller one gives each solute 12 explicit outer waters, beyond any that are bound to its centre. The other has no outer waters. The continuum has no hydrogen bonds, and hydrates small or highly charged ions too weakly, so without outer waters a reaction that neutralises charge is often too favourable by many powers of ten.", "structures": "The learned potential OrbMol-v2, with a cheap continuum and corrections from DFT, searched the number of bound waters, the donors, the protons' places, the shape and the conformation. The lowest forms were then relaxed in B3LYP-D4 by PySCF, in C-PCM water with SMD's radii, with def2-SVP on H to F, def2-TZVP on heavier atoms (less the main groups' f functions), and diffuse functions on N, chalcogens and halogens. They were ranked by their free energy in ωB97M-V, the main method, less 8 kJ/mol for each bound water, which is our estimate of its gain from outer waters. The lowest was given outer waters, as were any close second and any likely form with one or two more bound waters, which may last only among outer ones. The lowest of those was then taken, by that method and the potential's vibrations, or by DFT's own where those were in doubt. It's used in every method. The model with no outer waters uses the form from which that cluster was begun, which needn't be its own lowest. Except under its clusters, a species is described below as it is with no outer waters.", "outer_waters": "The learned potential searched about 250 arrangements of the outer waters on that form, and B3LYP-D4 relaxed the whole of the likeliest cluster in which the solute keeps its protons and ligands. Its vibrations are from one-sided differences of DFT's forces, less the potential's estimate of their anharmonic error. A solute X has the chemical potential of X(H₂O)₁₂, less that of (H₂O)₁₂ at a twelfth of the liquid's concentration. One minimum so stands for the liquid's many arrangements. Bound waters may come off as it relaxes, which leaves more than 12 outer ones, and those further ones are subtracted at water's own chemical potential. The solute's conformation isn't searched again among the waters, so it may keep an inner hydrogen bond that they would really open. A free ligand, or an ion with only water's ligands, usually has the mean of two or three independent searches. Any CCSD(T) value with outer waters is ωB97M-V's, plus what CCSD(T) changes in the reaction without them, in which each proton is for this counted as H₃O⁺ less H₂O. There is none if a species has another form among the waters.", "free_energies": "All methods share the terms for nuclear motion: a rigid rotor with B3LYP-D4's unscaled harmonic vibrations, from differences of its forces, with Grimme's free-rotor entropy for modes under about 100 cm⁻¹. Small imaginary wavenumbers, which waters' nearly free turns often give, count as real. The terms include the spin's multiplicity and the symmetry number, which for a complex and its clusters is that of its donors on the nearest ideal polyhedron, halved if it's chiral and its ligand isn't. A linear complex has the whole molecule's, if that is larger. Other forms, conformers and orbital degeneracy aren't counted. Solutes are at 1 mol/L, and water is the pure liquid.", "energies": "Final energies are single points by PySCF, in the def2-TZVPD basis with density fitting, in SMD's continuum of water at 25 °C, with SMD18's radii for Br and I and at least 2 Å for each metal. Elements past Kr have def2's scalar-relativistic core potentials, and there is no other relativity, no spin–orbit coupling and no counterpoise correction. The second continuum is C-PCM, with 1.2 times the van der Waals radii (1.32 Å for H, and at least 2.4 Å for metals) and no surface tensions. The values in a vacuum are on the same structures. There most ions with two or more negative charges don't bind their last electrons, which only the basis holds in. CCSD(T) is a composite estimate of its basis limit in a vacuum, with ωB97M-V's solvation energy added: Hartree–Fock in quadruple zeta, MP2's correlation extrapolated from triple and quadruple zeta (both by PySCF), and Psi4's DLPNO-CCSD(T) less its local MP2 in triple zeta, with its normal cut-offs, but for a tight one on pairs and looser ones on triples. The bases are jun-cc-pV(n+d)Z for H, B to F and Al to Cl, cc-pwCVnZ for the d block, and aug-cc-pwCVnZ less its highest diffuse shell for the heavier p block, with core potentials from Cu on. The d block's outer cores and the heavier p block's d shells are correlated, and other cores are frozen. On 14 small reactions of ours, the local approximation was 0.014 eV (0.6% of their mean size) from canonical CCSD(T) on average, and at most 0.04 eV (3%), and bound every complex a little too weakly. ωB97M-V was repeated in def2-QZVPPD, as a check of the basis. Psi4 repeated ωB97M-V as a second code, with PCMSolver's IEF-PCM on the same spheres, in the median of five tilings. It began from PySCF's orbitals in a small basis, and took from PySCF SMD's surface tensions and any core potentials' integrals.", "water": "With outer waters, a water molecule's chemical potential is the step from (H₂O)₁₂ to (H₂O)₁₃, by the means of about 16 searches of each. Without them, it's that of one molecule in the continuum, at 55.34 mol/L.", "properties": "Charges, spins and Wiberg's bond orders are of ωB97M-V's orbitals in SMD, in intrinsic atomic orbitals that are built on the free atoms' Hartree–Fock orbitals. The frontier levels are that calculation's too, where the lowest empty one is often a diffuse state, and the dipole is about the centre of mass.", "tests": "Of 464 species that were searched again with twice the starts, 13 came out over 14 kJ/mol lower with outer waters, which is 2.5 powers of ten in a constant, and 13 as much higher. The largest fall was 25 kJ/mol. Of 925 searches of outer waters on ions that had several, 1 ended over 25 kJ/mol above their middle one, or the lower of two. Such a stray is left out, but wouldn't be noticed in a complex with a ligand, which nearly always has only one. In 189 reactions with no outer waters, ωB97M-V/def2-QZVPPD was 2.9 kJ/mol from the main method on average (4.2% of their free energies' mean size). In 189 reactions with no outer waters, ωB97M-V by Psi4 was 0.9 kJ/mol from the main method on average (1.3% of their free energies' mean size).", "runs": "The runs below include those on rival forms, whose warnings needn't apply to the forms that are used."}, "results": [{"model": "with 12 outer waters", "equation": "[TeO(OH)₅]⁻ + H₄SiO₄ ⇌ [TeO(H₃SiO₄)(OH)₄]⁻ + H₂O", "known_error": "We found too few measured constants of this sort to check it. As a rough guide, this is the check of our binding constants. Against 553 binding constants that were measured, or follow from measured constants, ωB97M-V's values with 12 outer waters were 2.5 powers of ten off on average (50% of their mean size), with a mean error of +1.8.", "scatter": "Independent searches of one solute's outer waters scatter by about 6 kJ/mol, which here is a standard deviation of about 1.3 in the value.", "log₁₀ K of exchange": {"ωB97M-V": -2.5, "PBE0-D3(BJ)": -3.0, "r²SCAN-D4": -3.8, "CCSD(T)": -2.5}, "agreement": "The 4 methods agree in sign, and span 1.3, or 52% of ωB97M-V's value. They share the structures and the model of the water, whose errors aren't in that spread."}, {"model": "with no outer waters", "equation": "[TeO(OH)₅]⁻ + H₄SiO₄ ⇌ [TeO(H₃SiO₄)(OH)₄]⁻ + H₂O", "known_error": "We found too few measured constants of this sort to check it. As a rough guide, this is the check of our binding constants. Against 553 binding constants that were measured, or follow from measured constants, ωB97M-V's values with no outer waters were 9.3 powers of ten off on average (185% of their mean size), with a mean error of +9.3.", "log₁₀ K of exchange": {"ωB97M-V": 2.7, "PBE0-D3(BJ)": 3.1, "r²SCAN-D4": 2.8, "LC-ωPBE-D3(BJ)": 3.3, "CCSD(T)": 2.7}, "agreement": "The 5 methods agree in sign, and span 0.6, or 22% of ωB97M-V's value. They share the structures and the model of the water, whose errors aren't in that spread.", "in_another_continuum": {"ωB97M-V in C-PCM": 3.9}, "repeats": {"ωB97M-V": 2.67, "ωB97M-V/def2-QZVPPD": 2.69, "ωB97M-V by Psi4": 2.65}}], "free_energy's_parts_kJ_per_mol": {"ωB97M-V energy in a vacuum": -74.8, "ωB97M-V SMD solvation": 43.8, "B3LYP-D4 nuclear motion, with spin and symmetry": 15.7, "total with no outer waters": -15.3, "ωB97M-V change to the model with outer waters": 29.7, "total with 12 outer waters": 14.5}, "species": [{"species": "[TeO(OH)₅]⁻", "spin": "singlet", "coordination_number": 6, "shape": "octahedral", "opposite_each_other": ["O and OH", "OH and OH", "OH and OH"], "bonds_to_the_centre": [{"donor": "O", "B3LYP-D4_lengths_Å": [1.851], "ωB97M-V_bond_orders": [0.93]}, {"donor": "OH", "B3LYP-D4_lengths_Å": [1.999, 1.999, 2.008, 2.012, 2.021], "ωB97M-V_bond_orders": [0.56, 0.56, 0.55, 0.54, 0.54]}], "ωB97M-V_charges_e": {"Te": 2.78, "OH, on average": -0.52, "O": -1.17}, "most_positive_proton": {"on": "O", "ωB97M-V_charge_e": 0.404, "B3LYP-D4_bond_length_Å": 0.974}, "ωB97M-V_levels_eV": {"highest filled": -10.301, "lowest empty": -0.011}, "ωB97M-V_dipole_D": 10.99, "ωB97M-V_SMD_solvation_energy_kJ_per_mol": -340.0, "CCSD_T1_diagnostic": 0.016, "B3LYP-D4_zero_point_energy_kJ_per_mol": 181.6, "symmetry_number": 4, "searched": {"relaxations by the learned potential": 264, "constitutions ranked by DFT": 10, "forms that DFT began to relax": 6}, "its_clusters_with_outer_waters": [{"hydrogen_bonds_given_to_the_outer_waters": 5, "hydrogen_bonds_taken_from_them": 8, "ωB97M-V_charge_on_them_e": -0.22, "B3LYP-D4_bonds_to_the_centre_Å": {"O": [1.887], "OH": [1.968, 1.979, 1.999, 2.007, 2.013]}, "ωB97M-V_chemical_potential_less_that_with_no_outer_waters_kJ_per_mol": -8.5}, {"hydrogen_bonds_given_to_the_outer_waters": 5, "hydrogen_bonds_taken_from_them": 8, "ωB97M-V_charge_on_them_e": -0.25, "B3LYP-D4_bonds_to_the_centre_Å": {"O": [1.888], "OH": [1.976, 1.988, 1.989, 1.99, 2.001]}, "ωB97M-V_chemical_potential_less_that_with_no_outer_waters_kJ_per_mol": -16.5}, {"hydrogen_bonds_given_to_the_outer_waters": 4, "hydrogen_bonds_taken_from_them": 7, "ωB97M-V_charge_on_them_e": -0.25, "B3LYP-D4_bonds_to_the_centre_Å": {"O": [1.877], "OH": [1.972, 1.984, 1.988, 2.008, 2.011]}, "ωB97M-V_chemical_potential_less_that_with_no_outer_waters_kJ_per_mol": -9.2}]}, {"species": "H₄SiO₄", "spin": "singlet", "the_ligands'_movable_protons_are_on": {"O": 4}, "most_positive_proton": {"on": "O", "ωB97M-V_charge_e": 0.428, "B3LYP-D4_bond_length_Å": 0.969}, "ωB97M-V_most_negative_donor's_charge_e": -0.92, "ωB97M-V_levels_eV": {"highest filled": -11.719, "lowest empty": 0.585}, "ωB97M-V_dipole_D": 0.04, "ωB97M-V_SMD_solvation_energy_kJ_per_mol": -61.8, "CCSD_T1_diagnostic": 0.011, "B3LYP-D4_zero_point_energy_kJ_per_mol": 146.7, "symmetry_number": 2, "searched": {"relaxations by the learned potential": 176, "constitutions ranked by DFT": 1, "forms that DFT began to relax": 5}, "its_clusters_with_outer_waters": [{"hydrogen_bonds_given_to_the_outer_waters": 4, "hydrogen_bonds_taken_from_them": 5, "ωB97M-V_charge_on_them_e": 0.13, "ωB97M-V_chemical_potential_less_that_with_no_outer_waters_kJ_per_mol": 3.9}, {"hydrogen_bonds_given_to_the_outer_waters": 4, "hydrogen_bonds_taken_from_them": 5, "ωB97M-V_charge_on_them_e": 0.13, "ωB97M-V_chemical_potential_less_that_with_no_outer_waters_kJ_per_mol": 3.7}, {"hydrogen_bonds_given_to_the_outer_waters": 4, "hydrogen_bonds_taken_from_them": 5, "ωB97M-V_charge_on_them_e": 0.12, "ωB97M-V_chemical_potential_less_that_with_no_outer_waters_kJ_per_mol": 6.5}]}, {"species": "[TeO(H₃SiO₄)(OH)₄]⁻", "spin": "singlet", "coordination_number": 6, "shape": "octahedral", "opposite_each_other": ["O and OH", "O of H₃SiO₄ and OH", "OH and OH"], "bonds_to_the_centre": [{"donor": "O of H₃SiO₄", "B3LYP-D4_lengths_Å": [2.013], "ωB97M-V_bond_orders": [0.49]}, {"donor": "O", "B3LYP-D4_lengths_Å": [1.861], "ωB97M-V_bond_orders": [0.88]}, {"donor": "OH", "B3LYP-D4_lengths_Å": [1.987, 1.996, 1.997, 1.999], "ωB97M-V_bond_orders": [0.58, 0.56, 0.56, 0.57]}], "ωB97M-V_charges_e": {"Te": 2.8, "H₃SiO₄": -0.69, "OH, on average": -0.51, "O": -1.09}, "the_ligands'_movable_protons_are_on": {"O": 3}, "most_positive_proton": {"on": "O", "ωB97M-V_charge_e": 0.423, "B3LYP-D4_bond_length_Å": 0.969}, "ωB97M-V_levels_eV": {"highest filled": -10.636, "lowest empty": -0.123}, "ωB97M-V_dipole_D": 12.21, "ωB97M-V_SMD_solvation_energy_kJ_per_mol": -327.2, "CCSD_T1_diagnostic": 0.0146, "B3LYP-D4_zero_point_energy_kJ_per_mol": 271.1, "symmetry_number": 1, "searched": {"relaxations by the learned potential": 660, "constitutions ranked by DFT": 42, "forms that DFT began to relax": 12}, "B3LYP-D4_harmonic_wavenumbers_cm⁻¹": "4 32 115 130 156 169 192 196 200 212 214 239 253 259 263 270 286 300 309 316 343 378 426 495 509 534 538 550 716 767 798 806 817 895 921 948 959 982 993 1003 1218 3013 3736 3745 3746 3749 3806 3810", "B3LYP-D4_atoms_Å": "Te 0.000 0.000 0.000; O -0.326 -1.778 -0.885; Si 0.694 -3.008 -1.239; O 0.426 -3.511 -2.779; O 0.435 -4.330 -0.304; O 2.231 -2.532 -0.986; O 0.026 0.838 -1.811; O -1.992 0.171 -0.001; O -0.120 -0.902 1.777; O 1.857 -0.131 0.013; O 0.009 1.788 0.867; H 0.428 -2.844 -3.482; H -0.380 -4.836 -0.435; H 2.265 -1.605 -0.593; H -0.886 1.040 -2.083; H -2.366 -0.634 -0.402; H -1.055 -0.987 2.031; H -0.905 2.092 1.007", "its_clusters_with_outer_waters": [{"hydrogen_bonds_given_to_the_outer_waters": 6, "hydrogen_bonds_taken_from_them": 8, "ωB97M-V_charge_on_them_e": -0.01, "B3LYP-D4_bonds_to_the_centre_Å": {"O of H₃SiO₄": [2.002], "O": [1.888], "OH": [1.969, 1.991, 1.995, 1.995]}, "ωB97M-V_chemical_potential_less_that_with_no_outer_waters_kJ_per_mol": 14.0}], "the_first_cluster's_B3LYP-D4_atoms_Å": "Te 0.000 0.000 0.000; O -0.360 -1.818 -0.758; Si 0.627 -2.940 -1.405; O 0.479 -2.812 -3.035; O 0.207 -4.449 -0.927; O 2.164 -2.685 -0.889; O 0.023 0.653 -1.885; O -1.981 0.240 -0.009; O -0.181 -0.749 1.812; O 1.866 -0.283 0.024; O 0.088 1.861 0.701; H 1.053 -3.410 -3.594; H -0.644 -4.812 -1.301; H 2.234 -1.741 -0.517; H -0.285 1.599 -1.927; H -2.320 -0.086 -0.882; H -0.994 -0.411 2.277; H 1.040 2.092 0.844; O 3.117 -4.319 1.261; H 2.923 -5.173 0.830; H 2.806 -3.674 0.593; O -2.207 -2.966 -3.598; H -1.222 -2.895 -3.575; H -2.441 -3.066 -4.533; O -2.551 -0.322 -2.665; H -2.519 -1.252 -2.979; H -1.620 -0.023 -2.700; O 2.234 -6.306 -0.598; H 1.421 -5.764 -0.728; H 1.959 -7.231 -0.688; O -2.949 2.798 -0.197; H -3.863 2.739 -0.516; H -2.644 1.861 -0.101; O 3.791 -4.630 -2.219; H 3.460 -3.831 -1.759; H 3.370 -5.360 -1.713; O -2.272 0.220 3.279; H -2.206 1.175 3.022; H -3.127 -0.074 2.932; O 2.153 -4.388 -4.398; H 2.808 -4.554 -3.671; H 1.773 -5.257 -4.600; O -1.806 2.789 2.443; H -1.038 2.483 1.903; H -2.462 2.999 1.752; O -0.959 3.201 -2.091; H -1.731 3.156 -1.477; H -1.344 3.321 -2.972; O -2.139 -5.226 -1.979; H -2.296 -4.499 -2.627; H -2.078 -6.033 -2.514; O 2.867 2.015 0.949; H 2.668 1.116 0.567; H 3.266 2.517 0.223"}], "run_times": ["a search by a learned potential (OrbMol-v2, with a cheap continuum), with single points by B3LYP-D4 in C-PCM water in PySCF, 3 runs (3 to 15 atoms): 18 to 102 s each on 8 vCPUs (AMD EPYC).", "relaxation of the likeliest forms by B3LYP-D4 in C-PCM water, in PySCF, 3 runs (12 to 18 atoms): 285 to 765 s each on 8 vCPUs (AMD EPYC, Intel Xeon).", "a search by a learned potential (OrbMol-v2, with a cheap continuum), with single points and forces by B3LYP-D4 in C-PCM water in PySCF (15 atoms): 111 s on 8 vCPUs (AMD EPYC).", "relaxation of the likeliest forms by B3LYP-D4 in C-PCM water, in PySCF, 2 runs (3 to 9 atoms): 17 to 154 s each on 4 vCPUs (AMD EPYC).", "vibrations by B3LYP-D4 in C-PCM water, in PySCF, 3 runs (3 to 12 atoms): 5 to 364 s each on 4 vCPUs (AMD EPYC, Intel Xeon).", "def2-TZVPD single points in PySCF, in four functionals in SMD water, and in ωB97M-V also in C-PCM and a vacuum, 13 runs (3 to 18 atoms): 11 to 667 s each on 4 vCPUs (AMD EPYC, Intel Xeon).", "a search of outer waters by a learned potential (OrbMol-v2, with a cheap continuum), 7 runs (45 to 54 atoms): 722 to 1,087 s each on 32 vCPUs (AMD EPYC).", "relaxation with outer waters by B3LYP-D4 in C-PCM water, in PySCF, 7 runs (45 to 54 atoms): 342 to 1,751 s each on 16 vCPUs (AMD EPYC, Intel Xeon).", "vibrations with outer waters by B3LYP-D4 in C-PCM water, in PySCF, 12 runs (45 to 54 atoms): 1,199 to 1,849 s each on 32 vCPUs (AMD EPYC, Intel Xeon).", "def2-TZVPD single points in PySCF, in three functionals in SMD water, 6 runs (45 to 48 atoms): 561 to 831 s each on 16 vCPUs (AMD EPYC, Intel Xeon).", "a search by a learned potential (OrbMol-v2, with a cheap continuum), with single points by B3LYP-D4 in C-PCM water in PySCF (21 atoms): 150 s on 16 vCPUs (Intel Xeon).", "a search by a learned potential (OrbMol-v2, with a cheap continuum), with single points and forces by B3LYP-D4 in C-PCM water in PySCF, 2 runs (18 to 21 atoms): 272 to 412 s each on 16 vCPUs (AMD EPYC).", "vibrations by B3LYP-D4 in C-PCM water, in PySCF (18 atoms): 375 s on 16 vCPUs (AMD EPYC).", "def2-TZVPD single points in PySCF, in three functionals in SMD water (54 atoms): 710 s on 32 vCPUs (AMD EPYC).", "ωB97M-V/def2-QZVPPD single point in SMD water, in PySCF, 3 runs (3 to 12 atoms): 8 to 139 s each on 4 vCPUs (AMD EPYC, Intel Xeon).", "ωB97M-V/def2-QZVPPD single point in SMD water, in PySCF (18 atoms): 219 s on 8 vCPUs (AMD EPYC)."]}